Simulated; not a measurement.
{"formula": "BaCu2V2O8", "space_group": "P-1", "property": "magnetic ordering temperature, exchange couplings and magnons", "method": {"name": "r²SCAN linear response, with a classical Monte Carlo", "program": "The DFT code and UppASD 6.0.2"}, "notes": ["The spins are turned slightly, with all the electrons free to relax, and the energy is mapped on E = −Σ J e·e over pairs of unit vectors, so a positive J favours parallel spins.", "The magnons are from linear spin-wave theory without anisotropy.", "The response leaves out the U with which the crystal was relaxed.", "The Curie–Weiss temperature is much rougher than an ordering temperature, and can have the wrong sign where couplings compete.", "A coupling's neighbours are the number of such pairs that an atom of its first site has, on average.", "With the same couplings, quantum spins S would have mean-field and Curie–Weiss temperatures (S + 1)/S times as large as these classical ones.", "The remaining notes are on the crystal's structure and ground state.", "In our tests on ten oxides and oxychlorides of divalent Cu, the gap in r²SCAN with a U missed measured ones by 0.4 eV on average, and was from 1.0 too narrow to 0.4 too wide.", "r²SCAN+U can choose the wrong magnetic order, or give one to a crystal that really has none.", "With a U, an order of the d orbitals can distort a crystal far more than it really does."], "caution": "Some of these results are doubtful; see the notes after them.", "values": {"neel_temperature_K": 40, "mean_field_temperature_K": 157, "curie_weiss_temperature_K": -117, "model_keeps_the_order": true, "magnon_bandwidth_meV": 100, "fastest_magnon_speed_km_per_s": 34, "slowest_magnon_speed_km_per_s": 1.0, "mean_spins_with_what_they_induce_μB": {"Cu": 0.91}, "chief_couplings": [{"pair": "Cu–Cu", "distance_Å": 2.91, "neighbours": 1, "spins": "parallel", "J_meV": 4.0}, {"pair": "Cu–Cu", "distance_Å": 2.98, "neighbours": 2, "spins": "opposed", "J_meV": -18.0}, {"pair": "Cu–Cu", "distance_Å": 5.32, "neighbours": 2, "spins": "parallel", "J_meV": 0.47}, {"pair": "Cu–Cu", "distance_Å": 9.07, "neighbours": 3, "spins": "opposed", "J_meV": -0.01}]}, "structure": {"cell": {"a": 4.956, "b": 5.012, "c": 7.909, "alpha": 88.3, "beta": 73.09, "gamma": 64.49}, "sites": [["Ba", "1a", 0, 0, 0], ["Cu", "2i", 0.3373, 0.8242, 0.4855], ["V", "2i", 0.1836, 0.4033, 0.2712], ["O", "2i", 0.1454, 0.7534, 0.3205], ["O", "2i", 0.1792, 0.5964, 0.6565], ["O", "2i", 0.3029, 0.3369, 0.0514], ["O", "2i", 0.4627, 0.1104, 0.3486]], "relaxed_in": "r²SCAN+U (U = 3 eV on Cu and 1 eV on V)", "starting_structure": "a calculated one from the Open Quantum Materials Database"}, "ground_state": {"method": "r²SCAN+U", "program": "dft", "energy_above_hull_meV_per_atom": 16, "magnetic_order": "antiferromagnetic"}, "notes_on_the_results": {"notes": ["In this calculation it is an insulator.", "All of one atom's couplings add up to: Cu +40.5 meV. In such a sum each counts as positive where it favours this order. The model fades them out between 7 and 14 Å, and each sum is of the faded ones, though the chief couplings are given whole. In the model, parallel spins lie 35 meV per spin above this order, with the structure held.", "In the model this order is stable against every small turn, so no spiral, canting or other order lies lower.", "In one direction its order has next to no stiffness, since its layers or chains are hardly coupled or since couplings cancel, and a lone layer or chain of such spins never quite orders. So the Monte Carlo's figure is only an estimate: the temperature at which the order spreads across the finite sample that was simulated, or across one of its layers. Whether and where the real crystal orders would depend on its anisotropy and on quantum fluctuations, which are left out.", "The response is on a k-mesh of 72 points, with a smearing of 0.05 eV.", "On Cu, r²SCAN's magnons are probably too high, as Sr₂CuO₂Cl₂'s are by nearly half.", "The remaining notes are on the crystal's structure and ground state.", "The crystal's relaxation began in space group R-3 with 13 atoms in the primitive cell, and didn't keep that symmetry.", "The crystal lies 16 meV per atom above another structure of this formula, a measured one (COD 2002467) in space group I-42d."]}, "run_times": {"this_property": ["r²SCAN single point (26 atoms, 48 k-points, spin-polarised, light settings): 16 s on 16 vCPUs (AMD EPYC).", "r²SCAN single point with exchange couplings (26 atoms, 72 k-points, spin-polarised): 7.3 min on 16 vCPUs (Intel Xeon).", "UppASD, classical Heisenberg Monte Carlo temperature scan with the model's ground state and spin waves (4 spins and 274 couplings per cell, supercells of some thousands of spins): 2.0 min on 2 vCPUs (AMD EPYC).", "Together these used 2.1 vCPU-hours."]}}